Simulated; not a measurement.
{"formula": "CaZn2As2", "space_group": "P-3m1", "property": "vacancy", "of": {"defect": "Zn vacancy", "charge": 0}, "method": {"name": "r²SCAN supercell, relaxed in a fixed cell", "program": "dft", "known_error": "In 25 pure metals the vacancy's energy was 0.3 eV from the measured one on average and up to 1.1 eV off, and five vacancies other than O's in compounds with a gap were 0.2 to 1.1 eV too low; no alloy or metallic compound was checked, and of magnetic compounds only two oxides, whose O vacancies were 0.3 and 0.9 eV too high."}, "notes": ["It is in a supercell of 60 atoms that repeats every 10.8 Å.", "In the compound the chemical potential of Zn is at most its element's, and wherever it is lower, the vacancy costs less by as much.", "This functional tends to spread holes that may really be localised, with a distortion and a deep level, and no starting structure was made to localise a single one.", "Only the neutral defect was calculated, though in a crystal with a gap a charged one may cost less."], "caution": "Some of these results are doubtful; see the notes after them.", "values": {"formation_energy_with_its_atom_put_in_its_element_eV": 1.45, "the_same_with_no_atom_moved_eV": 1.84, "element_as": "hcp Zn (space group P6_3/mmc)", "change_of_net_moment_muB": 0.0}, "structure": {"cell": {"a": 4.146, "c": 6.99}, "sites": [["Ca", "1a", 0, 0, 0], ["Zn", "2d", "1/3", "2/3", 0.3691], ["As", "2d", "1/3", "2/3", 0.7404]], "relaxed_in": "r²SCAN", "starting_structure": "a measured one from the Crystallography Open Database"}, "ground_state": {"method": "r²SCAN", "program": "dft", "energy_above_hull_meV_per_atom": 0, "magnetic_order": "none"}, "notes_on_the_results": {"notes": ["Relaxing moves the nearest atoms: 4 As by 0.02 Å outwards on average; 3 Zn by 0.18 Å inwards.", "The crystal's gap in r²SCAN is 0.87 eV, and the vacancy leaves 2.0 holes in the valence band or near it. Electrons or holes crowd the band of so small a cell, and an estimate of that, 0.39 eV, has been taken off the energy. Even so, the vacancy's energy can lie 0.5 eV from a lone one's.", "A learned potential (PET-OMat) gave DFT its first guess, and found no other low minimum by pushing the atoms around this vacancy. Two further starting structures for DFT had a new bond between two of the vacancy's anions. Those gave no clearly lower form.", "The remaining notes are on the crystal's structure and ground state.", "At its size, the gap in r²SCAN is typically 20 to 40% too narrow, by our tests, and can be under half the real one."]}, "run_times": {"this_property": ["The learned potential PET-OMat, relaxations of a supercell with a vacancy (59 atoms, 1 defect position): 32 s on 16 vCPUs (AMD EPYC).", "r²SCAN relaxation in a fixed cell, 4 runs (3×3×3 k-mesh): from 46 s (59 atoms, 4 steps) to 2.5 min (59 atoms, 8 steps) on 16 vCPUs (AMD EPYC), summing to 6.2 min.", "r²SCAN single point, 8 runs (59 atoms): from 36 s (3×3×3 k-mesh) to 2.9 min (3×3×3 k-mesh, spin-polarised) on 16 vCPUs, summing to 14 min.", "r²SCAN single point, 2 runs (5 atoms): 5 s (324 k-points) and 7 s (600 k-points) on 4 vCPUs (Intel Xeon 6975P-C).", "Together these used 5.5 vCPU-hours.", "Its runs, timed or not, include those on the perfect crystal, but not any shared ones behind its element's energy."]}}